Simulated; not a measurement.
{"formula": "TlCu2SnBr8", "space_group": "P-1", "property": "relaxed structure and formation energy", "method": {"name": "r²SCAN+rVV10", "program": "our DFT code", "known_error": "On layered crystals in our tests, it missed measured formation enthalpies by 0.08 eV per atom and volumes by 1.9% on average. Its competing phases and elements may have used any of our builds. Put on one zero, their energies agreed within 0.13 meV per atom in nine of ten, but about one magnetic run in fifty ended in another state."}, "notes": ["The values with spin–orbit coupling rest on a further run, with no atom moved and the spins started along c. All the others leave it out. In our tests on six compounds, our DFT code and VASP differed by 0.01 eV per atom on average in the coupling's effect on the formation energy.", "The hull is built from a list of measured and predicted phases of these elements, in the same method. Most of those were relaxed by a learned potential and then loosely by DFT, which in a few left the potential's cell as it was.", "In our tests the cohesive energies of 22 transition metals missed by 0.4 eV per atom on average, and a compound carries its elements' errors in proportion.", "Without spin–orbit coupling, which lowers free atoms of Tl, Pb, Bi and Po, the cohesive energy is too high.", "A label such as Br1 counts that element's sites, in the structure's order.", "The formation energy is relative to hcp Tl, fcc Cu, grey Sn and solid Br₂.", "Our list of phases has no other structure of this formula, so none was compared.", "r²SCAN binds monovalent Cu in halides too weakly against divalent Cu and the metal, by 0.3 to 0.5 eV for each Cu atom in our tests against measurement. So it makes the real CuCl, CuBr and CuI unstable, and halides with less Cu too stable.", "Its gap is called direct or indirect in the zone of the magnetic cell, which is twice as large as the crystal's primitive cell and folds its bands.", "r²SCAN+rVV10 can choose the wrong magnetic order, or give one to a crystal that really has none."], "caution": "Some of these results are doubtful; see the notes after them.", "structure": {"cell": {"a": 6.44, "b": 6.902, "c": 9.165, "alpha": 113.62, "beta": 96.96, "gamma": 94.66}, "sites": [["Tl", "1a", 0, 0, 0], ["Cu", "2i", 0.3431, 0.3785, 0.8378], ["Sn", "1b", 0, 0, 0.5], ["Br", "2i", 0.0564, 0.7011, 0.213], ["Br", "2i", 0.1648, 0.786, 0.6459], ["Br", "2i", 0.3679, 0.238, 0.5531], ["Br", "2i", 0.5216, 0.7357, 0.9621]], "relaxed_in": "r²SCAN+rVV10", "before_relaxation": {"source": "a calculated one from the Alexandria database", "space_group": "P-1", "cell": {"a": 7.223, "b": 7.886, "c": 9.325, "alpha": 103.89, "beta": 96.52, "gamma": 113.12}, "sites": [["Tl", "1a", 0, 0, 0], ["Cu", "2i", 0.3756, 0.3902, 0.829], ["Sn", "1b", 0, 0, 0.5], ["Br", "2i", 0.0212, 0.7532, 0.2509], ["Br", "2i", 0.0326, 0.7755, 0.6567], ["Br", "2i", 0.412, 0.2195, 0.5892], ["Br", "2i", 0.4867, 0.7181, 0.9765]]}}, "values": {"formation_energy_eV_per_atom": -0.608, "energy_above_hull_meV_per_atom": 54, "cohesive_energy_eV_per_atom": 2.77, "band_gap_eV": 0.37, "gap_is_direct": true, "least_direct_gap_eV": 0.37, "density_g_per_cm3": 4.93, "volume_Å3_per_atom": 30.56, "magnetic_order": "antiferromagnetic", "kind_of_order_is_decided_in_this_method": true, "net_moment_μB_per_formula_unit": 0.0, "formation_energy_with_spin_orbit_eV_per_atom": -0.59, "band_gap_with_spin_orbit_eV": 0.37, "dimensions_of_bonding": 2, "is_polar": false, "nearest_neighbours_Å": {"Cu–Br": 2.37, "Sn–Br": 2.57, "Tl–Br": 3.33}, "neighbours": {"Tl": "8 Br (6 at 3.33 to 3.37 and 2 at 3.94 Å) [2 more Br at 4.40 Å]", "Cu": "4 Br at 2.37 to 2.53 Å [CuBr₄ tetrahedron, angles 94 to 130°]", "Sn": "6 Br (2 at 2.57, 2 at 2.65 and 2 at 2.70 Å) [SnBr₆ octahedron, angles 85 to 95°]", "Br1": "1 Cu at 2.53 Å, 1 Sn at 2.70 Å (Cu–Br–Sn 84°) and 1 Tl at 3.37 Å", "Br2": "1 Sn at 2.57 Å and 1 Tl at 3.33 Å (Sn–Br–Tl 101°)", "Br3": "1 Cu at 2.42 Å and 1 Sn at 2.65 Å (Cu–Br–Sn 87°)", "Br4": "2 Cu at 2.37 and 2.38 Å (82° apart) and 2 Tl at 3.36 and 3.94 Å"}, "shortest_distances_of_other_pairs_Å": {"Cu–Cu": 3.12, "Cu–Sn": 3.5}, "lowest_mixture_of_other_formulas": [{"formula": "Tl2SnBr6", "space_group": "P2_1/c", "share_of_atoms": 0.375, "formation_energy_eV_per_atom": -0.897, "structure_is_from": "Alexandria"}, {"formula": "Cu3Br4", "space_group": "P-43m", "share_of_atoms": 0.292, "formation_energy_eV_per_atom": -0.405, "structure_is_from": "OQMD"}, {"formula": "SnBr4", "space_group": "P2_1/c", "share_of_atoms": 0.208, "formation_energy_eV_per_atom": -0.744, "structure_is_from": "the Materials Project"}, {"formula": "CuBr2", "space_group": "C2/m", "share_of_atoms": 0.125, "formation_energy_eV_per_atom": -0.422, "structure_is_from": "the Materials Project"}], "energy_above_that_mixture_meV_per_atom": 54}, "notes_on_the_results": {"notes": ["DFT reaches this structure both by itself and after a learned potential has taken the relaxation's first steps. No distortion of lower symmetry was looked for, except any that an order of spins or orbitals brings, so the crystal may be unstable against one.", "The crystal's relaxation moved far from the starting structure.", "Through its 8 Br, Tl shares edges with 2 Tl, 2 Cu and 2 Sn, and corners with 6 Cu. Through its 4 Br, Cu shares edges with 1 Tl, 1 Cu and 1 Sn, and corners with 3 Tl. Through its 6 Br, Sn shares edges with 2 Tl and 2 Cu.", "The strongest bonds, judged by their lengths, form layers, and the shortest contact between those is Br–Br at 3.47 Å.", "Spin–orbit coupling changes the gap by at most a third, and on average narrows the direct gaps by under a third of the least one, so the bands are taken not to be inverted by it.", "In r²SCAN+rVV10, a gap as narrow as this crystal's is often half the real one, or less."]}, "run_times": {"relaxation_and_ground_state": ["The learned potential PET-MAD, first guess at the structure, which DFT may not use (12 atoms): 10 s on 4 vCPUs (Intel Xeon).", "Our DFT code, r²SCAN+rVV10 single point, 31 runs (spin-polarised): from 6 s (12 atoms, 24 k-points) to 33 s (12 atoms, 128 k-points) on 16 vCPUs, summing to 6.9 min.", "Our DFT code, r²SCAN+rVV10 single point (12 atoms, 36 k-points, light settings): 12 s on 4 vCPUs (Intel Xeon).", "Our DFT code, r²SCAN+rVV10 relaxation, 8 runs (spin-polarised): from 9 s (12 atoms, 30 k-points, 2 steps) to 87 s (24 atoms, 60 k-points, 6 steps) on 16 vCPUs (Intel Xeon), summing to 5.2 min.", "Our DFT code, r²SCAN+rVV10 single point with band energies, 3 runs (24 atoms, spin-polarised): from 25 s (24 k-points, bands at 12 k-points) to 1.7 min (60 k-points, bands at 114 k-points) on 16 vCPUs (Intel Xeon), summing to 2.8 min.", "Our DFT code, r²SCAN+rVV10+SOC single point with band energies, 2 runs (24 atoms, 24 k-points): 48 s (with a search for the band edges over many further k-points) and 84 s (bands at 12 k-points) on 16 vCPUs.", "Together these used 4.6 vCPU-hours."]}}